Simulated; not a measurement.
{"material": "amorphous In₇₃Zn₂₇ oxide", "nominal_atomic_percent": {"In": 30.87, "O": 57.72, "Zn": 11.42}, "how_its_cells_were_made": "The learned potential PET-MAD-S 1.6 cooled 6 melts of about 97 atoms (starting temperature 3100 to 3300 K) at 69 to 210 K/ps, with its pressure corrected to DFT's, to 45% of their starting temperature, and then to 300 K in a few ps. VASP, in r²SCAN+rVV10 without spin, then relaxed each glass's atoms and volume at 0 K. Springs kept the hot anions from pairing. So fast a quench leaves more disorder than a real glass has, and the composition may really crystallise or unmix.", "cells": 6, "density": {"method": "The volume that VASP's r²SCAN+rVV10 gave after the learned potential's quench.", "known_error": "It was 4% from the measured density (root mean square) in 45 oxide glasses and dense films.", "g_per_cm3": 6.57}, "thermal_conductivity": {"method": "Calculated by the harmonic theory of Allen and Feldman, in r²SCAN+rVV10 without spin, by our plane-wave PAW DFT code. That relaxed each cell's atoms again at its volume, to 0.003 eV/Å, and found its force constants by perturbation theory, at 500 eV and Γ. They were interpolated to 4×4×4 wavevectors, with the long-ranged forces of the Born charges. A mode's diffusivity sums its couplings to the others by the heat flux, and we gave that sum's delta function a Gaussian's standard deviation of 0.97 to 1 meV, which is four spacings of the lower half of the modes. The modes have Bose–Einstein statistics, and the structure is frozen at every temperature. Anharmonicity, the long free paths of sound waves, any electrons' heat and a film's interfaces are left out.", "known_error": "It usually reads low, and it failed its check on films. For about 55 bulk oxide glasses at room temperature, it gave a median 0.8 of the measured value, and 0.65 to 1.1 for eight in ten. About a quarter of those were measured as diffusivities, which we multiplied by our own heat capacities. For 19 oxide and nitride films the median was 0.8 too, but that range was 0.5 to 1.6, and it predicted the changes between one laboratory's films no better than assuming none. In–Zn and In–Ga–Zn oxides read 0.45 to 0.75, and no oxide of Hf or Zr could be checked. Other temperatures are nearly unchecked, and the cold values can be much lower still, as Si₃N₄'s was at 100 K.", "numerical_tests": "In tests on three to fourteen oxide cells each, other k-points, a higher cutoff or HSE06 moved the value at 300 K by under 2%. Twice the atoms moved Al₂O₃'s by 2%, and SiO₂'s by −1 ± 8%. VASP's force constants, with our own sum, agreed within 3% in two cells.", "at_300_k_w_per_m_k": 0.786, "its_standard_error_over_the_cells": 0.008, "by_cell_at_300_k_w_per_m_k": {"1": 0.764, "2": 0.775, "3": 0.784, "4": 0.814, "5": 0.801, "6": 0.778}, "thermal_diffusivity_at_300_k_mm2_per_s": 0.312, "by_temperature_w_per_m_k": {"100 K": 0.456, "150 K": 0.591, "200 K": 0.682, "250 K": 0.744, "300 K": 0.786, "400 K": 0.836, "500 K": 0.863, "600 K": 0.879}}, "minimum_thermal_conductivity": {"method": "Cahill and Pohl's formula, for comparison, with the speeds of sound from Voigt's averages of VASP's r²SCAN+rVV10 elastic constants. For those a learned potential proposed how the ions follow a strain.", "known_error": "For about 75 oxides and nitrides, the value at 300 K was a median 1.0 times the measured one, and 0.7 to 1.6 for eight in ten. Such cells' Young's moduli average about a fifth under the measured ones, so the speeds are probably a tenth low.", "longitudinal_and_transverse_speeds_km_per_s": [4.87, 2.38], "at_300_k_w_per_m_k": 0.87, "at_high_temperature_w_per_m_k": 0.96}, "thermodynamics": {"method": "Our harmonic sums over the same r²SCAN+rVV10 modes of our DFT code, at constant volume.", "known_error": "They weren't checked against measurements. They leave out anharmonicity, expansion, the glass transition and the configurational entropy.", "heat_capacity_j_per_g_k": {"100 K": 0.18, "150 K": 0.257, "200 K": 0.314, "250 K": 0.355, "300 K": 0.384, "400 K": 0.419, "500 K": 0.439, "600 K": 0.45}, "vibrational_entropy_at_300_k_j_per_k_and_mole_of_atoms": 23.1, "zero_point_energy_mev_per_atom": 58.7}, "vibrations": {"method": "Our sums over the same harmonic r²SCAN+rVV10 modes and Allen–Feldman diffusivities of our DFT code, with the cells pooled. A participation ratio is 1 where all atoms share a mode's energy equally.", "known_error": "They weren't checked against measurements. In four cells of various glasses, VASP's wavenumbers agreed within about 5 cm⁻¹ (root mean square). So small a cell describes the lowest band poorly, and overstates a localised mode's participation ratio.", "columns": ["per cent of the modes", "their mean diffusivity in mm²/s", "per cent of the conductivity at 300 K", "their mean participation ratio at Γ", "per cent of the infrared intensity at Γ, by the Born charges of every cell"], "by_wavenumber_per_cm": {"0 to 50": [2.2, 0.777, 6.9, 0.18, 0.3], "50 to 100": [10.6, 0.443, 18.6, 0.3, 1.5], "100 to 150": [13.1, 0.404, 20.6, 0.33, 2.4], "150 to 200": [10.1, 0.373, 14.2, 0.36, 4.1], "200 to 250": [8.7, 0.257, 8.1, 0.36, 5.9], "250 to 300": [6.6, 0.181, 4.1, 0.3, 9.6], "300 to 350": [6.6, 0.205, 4.4, 0.25, 12.1], "350 to 400": [6.7, 0.236, 4.8, 0.26, 18.1], "400 to 450": [6.9, 0.247, 4.9, 0.26, 17.0], "450 to 500": [7.0, 0.253, 4.7, 0.27, 12.7], "500 to 550": [6.7, 0.247, 4.0, 0.26, 7.1], "550 to 600": [6.4, 0.204, 2.9, 0.23, 4.5], "600 to 650": [5.4, 0.136, 1.5, 0.16, 3.0], "650 to 700": [2.7, 0.065, 0.3, 0.08, 1.4], "700 to 750": [0.3, 0.023, 0.0, 0.03, 0.3]}}, "dielectric_response": {"method": "Perturbation theory in r²SCAN+rVV10 by our DFT code, on a shifted 2×2×2 mesh, with the ions' part from the harmonic modes at Γ. One soft mode can dominate that part in a cell, so these are medians over every cell.", "known_error": "These weren't themselves checked against measurements. In 356 oxide cells both constants were a median 2% above those of a method in VASP, whose static constant erred by about 25% against measured oxides. That one was 1.6 to 1.8 times too high for five of nine films with much La or Zr, and only 0.4 to 0.6 of the four highest measured constants, those of Nb₂O₅, SrTa₂O₆, LaLuO₃ and a bismuth borate.", "electronic_dielectric_constant": 4.51, "static_dielectric_constant": 15.5, "mean_born_charges_e": {"In": 3.22, "O": -2.14, "Zn": 2.14}}, "notes_on_the_results": {"remarks": ["2 of the 6 melts showed Bragg peaks at first, and ended amorphous only when cooled again, faster."]}, "run_times": ["r²SCAN+rVV10 relaxation, perturbation theory with a field and Allen–Feldman sums in our DFT code, 6 runs (97 to 99 atoms): 638 to 935 s each on 16 vCPUs (AMD EPYC)."]}